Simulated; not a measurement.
{"formula": "ZrTiPt6", "space_group": "P6_3/mmc", "property": "optical response and colour of a metal", "method": {"name": "r²SCAN", "program": "dft", "known_error": "In our tests on 21 metals, its reflectance near 633 nm missed the measured one by 4 percentage points in the median, but by 19 to 28 in copper, TiN and AuAl₂, and in an earlier test by 38 in VN."}, "notes": ["The spectrum is that of independent particles, without local fields or spin–orbit coupling. The free electrons' damping isn't calculated, but taken as 0.1 eV. The transitions between bands are smeared by 0.1 eV, and their lifetimes, which would smooth peaks and dips, are left out.", "A reflectance is a flat surface's at normal incidence, and the colour is that of its mirror reflection in daylight. They and ε are means over polarisations. The film is free-standing and has that mean ε, and the sunlight is AM1.5G. The sphere is far smaller than the wavelength, and a value for a range is a mean over photon energy.", "The lowest plasmon is taken as the first energy at which ε₁ rises through zero with an ε₂ under 2, or under 5 if that zero is sharp. The strongest peak of energy loss can lie far higher. Over 8 eV ε₁ often grazes zero, so the plasmon can be many eV wide, and another zero could have counted. Its energy hasn't been tested against measurement."], "values": {"unscreened_plasma_energy_of_free_electrons_eV": 1.78, "least_unscreened_plasma_energy_over_polarisations_eV": 1.39, "polarisation_of_plasmon_and_onset": "along c", "lowest_plasmon_eV": 12.43, "interband_onset_eV": null, "reflectance_percent": {"450 nm": 62, "550 nm": 60, "633 nm": 58, "650 nm": 57}, "permittivity_at_633_nm": {"ε1": 23, "ε2": 35}, "interband_ε2": {"0.5 eV": 38, "0.75 eV": 36, "1 eV": 33, "1.25 eV": 29, "1.5 eV": 26, "2 eV": 36, "3 eV": 30, "5 eV": 10}, "colour_CIELAB": {"L*": 82, "a*": -1, "b*": -2, "C*": 2}, "sunlight_absorbed_by_an_opaque_piece_percent": 42, "daylight_through_a_10_nm_film_percent": 10, "width_of_hyperbolic_range_eV": 0.0, "absorption_of_a_small_sphere_in_water_um2_per_um3": {"400 to 700 nm": 6.7, "700 to 1350 nm": 2.6}, "mean_interband_ε2_from_800_to_2500_nm": 32}, "structure": {"cell": {"a": 5.621, "c": 9.184}, "sites": [["Zr", "2a", 0, 0, 0], ["Ti", "2c", "1/3", "2/3", 0.25], ["Pt", "6g", 0.5, 0, 0], ["Pt", "6h", 0.8298, 0.6596, 0.25]], "relaxed_in": "r²SCAN", "starting_structure": "a calculated one, made by putting other elements into a structure from the Materials Project or the Crystallography Open Database and relaxing it with the learned potential PET-OMat"}, "ground_state": {"method": "r²SCAN", "program": "dft", "energy_above_hull_meV_per_atom": 17, "magnetic_order": "none"}, "notes_on_the_results": {"notes": ["The free electrons' plasma energy is 1.78 eV (1.4 across c and 2.4 along c). The plasmon is given for light polarised along c, where the crystal conducts best. That polarisation's ε₁ first rises through zero at 0.25 eV, but with an ε₂ of 53 that is too damped to count as a plasmon. The lowest zero that is sharp, or has little loss, is the plasmon at 12.43 eV.", "Up to 8 eV, the mean ε₂ of the transitions between bands has local peaks of 40 at 0.6 eV and 39 at 2.3 eV. For light polarised along c, the ε₂ of the transitions between bands is already over 1 at 0.3 eV, the lowest energy that is looked at, so no onset is given. A clear window, in which it stays under 1 just above the plasmon, is looked for only where the plasmon lies under 5 eV.", "The absorption of a small sphere of it in water has no strong, clear peak between 0.5 and 5 eV, but rises to 48 μm² per μm³ by 5 eV. The sphere's plasmon needs ε₁ near −3.5 and a small ε₂.", "From 2.46 eV to 2.78 eV, ε₁ is negative for one polarisation and positive for another. But to count as hyperbolic it has to be larger in size than ε₂ in both, and no such range is 0.05 eV wide. Within that stretch it comes nearest at 2.64 eV, where ε is 6.7 + 37i across c and −1.3 + 33i along c."]}, "run_times": {"this_property": ["r²SCAN single point with independent-particle optics (16 atoms, 320 k-points, 289 bands, k·p interpolation between the k-points): 6.2 min on 4 vCPUs (Intel Xeon 6975P-C)."]}}